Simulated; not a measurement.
{"formula": "PtAuTeO6", "space_group": "C2/c", "property": "magnetic ground state among collinear orders", "method": {"name": "r²SCAN", "program": "dft", "known_error": "On insulators without a U in our tests, it told rightly whether a magnet has a net moment or is an antiferromagnet in 124 of 135, missed measured ordered moments by 0.4 μB on average, and gave an order to 9 of 22 that really have none. Its competing phases and elements may have used one too. Put on one zero, their energies agreed within 0.13 meV per atom in nine of ten, but about one magnetic run in fifty ended in another state."}, "notes": ["The moments are spins alone, and a site's is that within a sphere whose radius is about 0.4 of its atom's shortest bond.", "A label such as O2 counts that element's sites, in the structure's order.", "The values with spin–orbit coupling rest on a further run, with no atom moved and the spins started along c. All the others leave it out."], "caution": "Some of these results are doubtful; see the notes after them.", "values": {"magnetic_order": "antiferromagnetic", "kind_of_order_is_decided_in_this_method": false, "net_moment_μB_per_formula_unit": 0.0, "site_moments_μB": {"Au": [0.44, -0.44], "O2": [0.05, -0.05], "O1": [0.05, -0.05]}, "with_spin_orbit": {"sizes_of_spin_moments_μB": {"Au": 0.41}}, "without_it_on_the_same_k_points": {"sizes_of_spin_moments_μB": {"Au": 0.44}}, "list_of_orders": [{"order": "parallel spins", "energy_meV_per_magnetic_atom": 0}, {"order": "spins opposed in none of the Au–Au pairs at 4.76 Å and 1/3 at 5.23 Å", "energy_meV_per_magnetic_atom": 13.7}, {"order": "the ground state's order (spins opposed in all of the Au–Au pairs at 4.76 Å and 2/3 at 5.23 Å)", "energy_meV_per_magnetic_atom": 17.7}, {"order": "spins opposed in half of the Au–Au pairs at 4.76 Å and none at 5.23 Å", "energy_meV_per_magnetic_atom": 19.1}]}, "structure": {"cell": {"a": 5.119, "b": 9.277, "c": 9.695, "beta": 94.05}, "sites": [["Pt", "4e", 0, 0.3737, 0.25], ["Au", "4a", 0, 0, 0], ["Te", "4e", 0, 0.7033, 0.25], ["O", "8f", 0.1548, 0.4595, 0.8604], ["O", "8f", 0.1891, 0.1474, 0.8648], ["O", "8f", 0.2005, 0.2214, 0.3566]], "relaxed_in": "r²SCAN", "starting_structure": "a calculated one from the Alexandria database"}, "ground_state": {"method": "r²SCAN", "program": "dft", "energy_above_hull_meV_per_atom": 57}, "notes_on_the_results": {"notes": ["By their coarse meshes of k-points, the list's energies can be several meV off.", "The crystal's relaxation began in space group P-31c with 18 atoms in the primitive cell, and didn't keep that symmetry.", "The magnetic order is undecided, since the states that were compared may fill their orbitals differently. The values are for the one that ends lowest. Spins are opposed in all of the Au–Au pairs at 4.85 Å and in none at 5.12 Å. The spins form alternating (011) layers, 3.3 Å apart.", "This is the lowest state found from 16 collinear starts. The list's distances and energies, per Au, are from rougher runs with fewer k-points, on the structure to which parallel spins first relaxed. With the two compared states relaxed and with the full k-points, this state lies 22 meV per Au below parallel spins. The list leaves out further states, from +23 up.", "This order ends lower than in the list, after a relaxation that strains the crystal by up to 4.4% and shifts atoms by up to 0.39 Å.", "The starting structure's symmetry leaves electrons in a partly filled degenerate level, which this order's lower symmetry splits. Parallel spins weren't found with it split alike, so the difference between the two isn't a coupling of spins alone.", "The ground state's band edges weren't searched for again with spin–orbit coupling, so its gap with that may be too wide.", "Without a U, the gap in r²SCAN of a compound with moments on an open d shell can be several times too narrow."]}}